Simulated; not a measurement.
{"material": "amorphous Si₅₃Al₄₇ oxynitride with 22% N", "nominal_atomic_percent": {"Al": 18.15, "N": 13.51, "O": 47.89, "Si": 20.46}, "how_its_cells_were_made": "The learned potential PET-MAD-S 1.6 cooled 6 melts of about 101 atoms (starting temperature 3700 to 4200 K) at 82 to 92 K/ps, with its pressure corrected to DFT's, to 45% of their starting temperature, and then to 300 K in a few ps. VASP, in r²SCAN+rVV10 without spin, then relaxed each glass's atoms and volume at 0 K. Springs kept the hot anions from pairing. So fast a quench leaves more disorder than a real glass has, and the composition may really crystallise or unmix.", "cell": "Number 1 of 6. One cell's values scatter about the glass's.", "atoms_in_the_cell": {"Al": 18, "N": 14, "O": 48, "Si": 21}, "structure": {"method": "A learned potential's quench, last relaxed in r²SCAN+rVV10 by our DFT code.", "cubic_cell_side_angstrom": 10.613, "positions_angstrom": {"Al": [[8.05, 10.11, 9.89], [6.2, 8.16, 7.02], [8.91, 7.32, 0.37], [1.29, 7.78, 5.36], [4.17, 9.8, 0.31], [5.09, 0.62, 5.79], [1.11, 9.26, 10.16], [9.71, 2.15, 0.79], [3.9, 6.13, 7.79], [2.19, 3.55, 1.54], [5.99, 7.41, 9.77], [2.8, 6.12, 2.84], [0.75, 6.55, 8.41], [9.22, 9.54, 4.87], [8.1, 6.03, 3.08], [10.0, 8.73, 7.62], [6.46, 3.19, 4.3], [2.86, 6.99, 10.55]], "N": [[10.22, 6.14, 9.94], [1.6, 6.39, 1.31], [9.53, 6.84, 7.57], [0.11, 8.8, 1.07], [8.07, 8.93, 0.84], [9.65, 6.36, 1.91], [8.38, 4.38, 8.45], [8.89, 5.86, 4.78], [7.59, 6.58, 9.98], [2.98, 3.82, 10.54], [8.14, 3.22, 5.06], [2.19, 2.24, 8.39], [0.23, 9.26, 5.89], [2.51, 3.56, 6.09]], "O": [[1.03, 7.54, 3.62], [6.18, 2.14, 2.65], [8.25, 1.82, 7.46], [0.53, 1.23, 4.72], [4.04, 5.98, 5.94], [8.2, 3.0, 0.87], [6.83, 0.71, 9.46], [7.14, 4.45, 2.83], [4.34, 0.45, 1.47], [8.75, 0.45, 5.4], [6.46, 1.6, 5.32], [10.46, 3.7, 3.77], [5.52, 8.17, 5.4], [0.41, 3.85, 0.97], [0.2, 0.84, 7.38], [1.26, 6.24, 6.45], [10.36, 4.02, 6.29], [9.11, 0.45, 0.54], [4.49, 6.21, 0.07], [5.78, 10.11, 7.01], [4.0, 7.21, 3.41], [1.13, 0.36, 9.98], [5.48, 8.53, 0.66], [2.75, 8.73, 0.16], [2.39, 5.17, 4.19], [2.05, 2.53, 2.89], [5.73, 3.87, 0.6], [2.43, 0.6, 6.22], [2.53, 6.59, 8.9], [3.62, 4.71, 2.06], [9.24, 9.7, 8.77], [9.34, 9.53, 3.15], [10.36, 1.54, 2.27], [4.9, 3.89, 4.59], [6.69, 8.93, 8.89], [2.9, 8.28, 5.6], [4.52, 0.49, 4.14], [7.04, 6.57, 6.91], [7.0, 7.32, 2.66], [8.3, 8.38, 5.79], [6.41, 10.01, 2.67], [1.25, 4.6, 8.28], [4.49, 1.82, 6.89], [4.37, 10.32, 9.29], [3.96, 4.45, 8.23], [10.07, 2.27, 9.42], [5.02, 7.36, 8.25], [0.84, 8.38, 8.65]], "Si": [[0.42, 7.5, 2.14], [2.93, 2.04, 6.86], [2.66, 3.79, 8.92], [8.0, 1.75, 5.84], [5.81, 10.37, 8.64], [1.21, 4.58, 6.6], [4.33, 4.64, 0.56], [8.84, 2.9, 8.44], [0.81, 1.35, 8.79], [8.71, 5.92, 8.9], [0.85, 0.27, 5.99], [0.56, 2.24, 3.46], [9.44, 4.23, 4.94], [6.69, 8.65, 1.82], [9.4, 9.8, 1.58], [6.86, 3.35, 1.63], [8.45, 6.77, 6.18], [3.55, 4.53, 5.12], [4.16, 7.5, 4.99], [0.11, 5.45, 0.79], [5.3, 0.6, 2.75]]}}, "density": {"method": "The volume that VASP's r²SCAN+rVV10 gave after the learned potential's quench.", "known_error": "It was 4% from the measured density (root mean square) in 45 oxide glasses and dense films.", "g_per_cm3": 2.83}, "thermal_conductivity": {"method": "Calculated by the harmonic theory of Allen and Feldman, in r²SCAN+rVV10 without spin, by our plane-wave PAW DFT code. That relaxed the cell's atoms again at its volume, to 0.003 eV/Å, and found its force constants by perturbation theory, at 500 eV and Γ. They were interpolated to 4×4×4 wavevectors, with the long-ranged forces of the Born charges. A mode's diffusivity sums its couplings to the others by the heat flux, and we gave that sum's delta function a Gaussian's standard deviation of 1.5 meV, which is four spacings of the lower half of the modes. The modes have Bose–Einstein statistics, and the structure is frozen at every temperature. Anharmonicity, the long free paths of sound waves, any electrons' heat and a film's interfaces are left out.", "known_error": "It usually reads low, and it failed its check on films. For about 55 bulk oxide glasses at room temperature, it gave a median 0.8 of the measured value, and 0.65 to 1.1 for eight in ten. About a quarter of those were measured as diffusivities, which we multiplied by our own heat capacities. For 19 oxide and nitride films the median was 0.8 too, but that range was 0.5 to 1.6, and it predicted the changes between one laboratory's films no better than assuming none. In–Zn and In–Ga–Zn oxides read 0.45 to 0.75, and no oxide of Hf or Zr could be checked. Other temperatures are nearly unchecked, and the cold values can be much lower still, as Si₃N₄'s was at 100 K.", "at_300_k_w_per_m_k": 1.09, "along_x_y_and_z_at_300_k_w_per_m_k": [1.0, 1.05, 1.22], "by_temperature_w_per_m_k": {"100 K": 0.472, "150 K": 0.705, "200 K": 0.874, "250 K": 0.998, "300 K": 1.09, "400 K": 1.22, "500 K": 1.29, "600 K": 1.34}}, "dielectric_response": {"method": "Perturbation theory in r²SCAN+rVV10 by our DFT code, on a shifted 2×2×2 mesh, with the ions' part from the harmonic modes at Γ. One soft mode can dominate that part in a cell.", "known_error": "These weren't themselves checked against measurements. In 356 oxide cells both constants were a median 2% above those of a method in VASP, whose static constant erred by about 25% against measured oxides. That one was 1.6 to 1.8 times too high for five of nine films with much La or Zr, and only 0.4 to 0.6 of the four highest measured constants, those of Nb₂O₅, SrTa₂O₆, LaLuO₃ and a bismuth borate.", "electronic_dielectric_constant": 2.86, "static_dielectric_constant": 7.74, "mean_born_charges_e": {"Al": 2.78, "N": -2.12, "O": -1.79, "Si": 3.13}}, "run_times": ["r²SCAN+rVV10 relaxation, perturbation theory with a field and Allen–Feldman sums in our DFT code (101 atoms): 361 s on 16 vCPUs (AMD EPYC)."]}